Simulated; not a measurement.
{"formula": "LaEuIr2B2N2", "space_group": "P4mm", "property": "orbital make-up of the electronic states", "method": {"name": "r²SCAN, with Löwdin's projections of the states", "program": "our DFT code", "known_error": "In our tests on 61 crystals, our DFT code and VASP agreed within 0.05 eV on a centre and 1 point on a share nine times in ten, but another choice of orbitals often changes a share by 10 to 60% of itself, and typically moves a centre by 0.1 eV, or by 0.3 for an early metal's d and 0.7 for a metal's p."}, "notes": ["Our DFT code projects the states on free atoms' orbitals, made orthogonal by Löwdin's method, and our own script averages over energy, so counts and shares are approximate.", "A shell's centre is the mean energy of the middle 80% of its filled states, over all its element's atoms, and its marks are the means around their 10% and 90% points. Its count includes its share of the bonds, so a formally empty shell has one too.", "What a shell has below the lowest energy that is counted, as in the 2s bands of N, O and F, is left out, so its count can be short.", "Energies are from the Fermi level, and states are counted down to −12 eV. A shell may have gaps between its marks, so its centre is a mean and needn't be a level. Weight in a distant band can pull a mark far out, and the centre too.", "Densities of states are of both spins, and are converged to about 5%, except beside narrow peaks and in dips. Those at the Fermi level are averaged over about 0.1 eV, so beside a steep edge they take in its tail.", "The rest of the states lies in shells that aren't named, such as most elements' outer s, or in no orbital, as between the atoms. Most metals' empty p shells aren't projected on, so their neighbours' counts and shares take in part of that weight.", "The d shells of La and Eu are wide enough to take in part of the neighbours' states, so their weight in the filled states and at the Fermi level can be too high.", "The f shell of La is empty in the free atom, so its count is mixed in from other states, and its weight in the filled states and at the Fermi level depends much on the projection.", "These states are calculated without spin–orbit coupling, which would split Eu 4f and Ir 5d.", "The remaining notes are on the crystal's structure and ground state.", "r²SCAN puts Eu's filled 4f levels too high, which narrows the gap of a compound of divalent Eu or closes it, and its volume can be 5% too small. It also binds trivalent Eu too weakly, by about 0.6 eV for each Eu atom beyond its usual error, in our test against measurement.", "r²SCAN can choose the wrong magnetic order in a metal."], "caution": "The crystal's structure or ground state is in some doubt; see the notes after the results.", "values": {"filled_shells": {"La 5d": {"electrons_per_atom": 1.6, "centre_eV": -3.41, "lower_mark_eV": -6.6, "upper_mark_eV": -1.1}, "La 4f": {"electrons_per_atom": 0.2, "centre_eV": -2.52, "lower_mark_eV": -5.6, "upper_mark_eV": -0.8}, "Eu 5d": {"electrons_per_atom": 1.3, "centre_eV": -3.38, "lower_mark_eV": -6.9, "upper_mark_eV": -1.1}, "Eu 4f": {"electrons_per_atom": 6.6, "centre_eV": -0.41, "lower_mark_eV": -0.7, "upper_mark_eV": -0.1}, "Ir 5d": {"electrons_per_atom": 7.9, "centre_eV": -3.13, "lower_mark_eV": -6.4, "upper_mark_eV": -1.0}, "B 2p": {"electrons_per_atom": 2.1, "centre_eV": -4.89, "lower_mark_eV": -7.6, "upper_mark_eV": -1.8}, "N 2p": {"electrons_per_atom": 4.0, "centre_eV": -3.5, "lower_mark_eV": -5.8, "upper_mark_eV": -1.6}}, "states_at_the_fermi_level_per_eV_per_atom": 0.59, "mean_states_per_eV_per_atom_in_ranges_from_the_fermi_level": {"−1.5 to 0 eV": 0.92, "−0.3 to 0 eV": 0.94, "0 to 0.3 eV": 0.34, "0 to 1.5 eV": 0.25}, "shares_at_the_fermi_level_percent": {"Eu 4f": 65, "Ir 5d": 15, "B 2p": 5, "N 2p": 5, "La 5d": 3, "Eu 5d": 3, "La 4f": 1, "the rest": 3}, "states_at_the_fermi_level_per_eV_per_atom_of_its_element": {"La 5d": 0.13, "La 4f": 0.033, "Eu 5d": 0.13, "Eu 4f": 3.08, "Ir 5d": 0.35, "B 2p": 0.13, "N 2p": 0.11}}, "structure": {"cell": {"a": 3.823, "c": 7.636}, "sites": [["La", "1a", 0, 0, 0], ["Eu", "1b", 0.5, 0.5, 0.3326], ["Ir", "2c", 0.5, 0, 0.6654], ["B", "1a", 0, 0, 0.5157], ["B", "1b", 0.5, 0.5, 0.8159], ["N", "1a", 0, 0, 0.3249], ["N", "1b", 0.5, 0.5, 0.0091]], "relaxed_in": "r²SCAN", "starting_structure": "a calculated one from the Open Quantum Materials Database"}, "ground_state": {"method": "r²SCAN", "program": "our DFT code", "energy_above_hull_meV_per_atom": 0, "magnetic_order": "ferromagnetic", "kind_of_order_is_decided_in_this_method": false}, "notes_on_the_results": {"notes": ["Within 1.5 eV of the Fermi level the density of states, per eV and atom and averaged over about 0.1 eV, is highest (2.03) at −0.50 eV. It stays above half of that from −0.62 to −0.23 eV. Within 1.5 eV of the Fermi level it is lowest (0.10) at +0.55 eV.", "The remaining notes are on the crystal's structure and ground state.", "The magnetic order is undecided, since the lowest states are too close to rank with confidence."]}, "run_times": {"this_property": ["Our DFT code, r²SCAN single point with density of states (8 atoms, 405 k-points, 2,601-point k-mesh for the density of states, spin-polarised): 26 s on 16 vCPUs (AMD EPYC)."]}}